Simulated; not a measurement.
{"material": "amorphous SiO₂/largely crystalline HfO₂ with an oxide layer of 75% Zr and 25% Sn", "family": "dipole layers between amorphous silica and largely crystalline hafnia", "design": {"dopant": "Zr", "codopant": "Sn", "share": 25}, "added_cations_1e14_per_cm2": {"Sn": 1.81, "Zr": 5.44}, "method": "Learned potentials made this structure. NEP89 quenched the two films, and PET-MAD relaxed them, and then, with every mass set to 25 u, melted the middle of the stack at 5000 K, held it at 3200 K for 4.5 ps, cooled it to 1400 K in 9 ps and then to 100 K, and relaxed it. r²SCAN at 500 eV (PAW, Γ point, dipole correction) then relaxed it for up to 12 steps, towards 0.12 eV/Å. Atoms tagged 0 stayed where the potentials put them, and those tagged 2 moved as one body. The undoped stacks' and crystalline oxides' values were calculated beforehand in the DFT code, with the same PAW files. A threshold shift is the vacuum step of a blank, which is the same stack with a layer of HfO₂, less this stack's.", "check_against_measurements": "This method missed its check: for six elements, differences between mean shifts were 0.32 V off, where 0.25 was allowed and predicting no change gives 0.44. That supports a large change's direction, and not its size. The other quantities are unchecked. No measured shift was compared for Sn. No measured shift was compared for Zr.", "limits": "There is no silicon channel, gate metal or fixed charge, and the layer was put at the interface by hand. The potentials have no explicit long-range electrostatics. PET-MAD's energies favour large dipoles more than r²SCAN's do, so it probably exaggerates differences between layers. The slab's free faces can set its gap. The melt's height is fixed by an assumed volume for each oxide, which the added thickness mostly repeats.", "note": "This is one small glass. Its step scatters from glass to glass by 0.6 to 1.2 V, depending on the layer, so only the mean of many is a prediction. A state's shares are as the DFT code divides it among the atoms, and another division would give other shares.", "zero_of_the_shifts": "The blank only adds HfO₂ to HfO₂, which should shift nothing, yet its vacuum step lies 0.26 ± 0.05 V from that of the stack with no layer, for an unknown cause. So the zero of these shifts is unsure by about that much, and those from the blank were mostly more negative than the measured ones. This layer's mean shift is negative from the blank and positive from the stack with no layer, so the calculation doesn't show which way it moves a threshold.", "threshold_shift_of_all_cells_V": {"mean": -0.15, "standard_error": 0.069, "cells": 124, "mean_from_the_stack_with_no_layer": 0.107}, "r2SCAN": {"vacuum_step_hafnia_less_silica_eV": -0.828, "slab_gap_eV": 0.802, "highest_filled_state_shares": {"Si": 0.0, "O": 0.95, "Hf": 0.04, "Zr": 0.0, "Sn": 0.01}, "lowest_empty_state_shares": {"Si": 0.0, "O": 0.56, "Hf": 0.02, "Zr": 0.03, "Sn": 0.39}, "threshold_shift_V": -0.7, "largest_force_left_eV_per_angstrom": 1.452, "dopants": {"Sn": {"effective_coordination_number": 3.95, "oxygen_bond_angstrom": 1.997, "share_of_its_oxygens_on_Si": 0.5, "share_of_its_oxygens_on_Hf": 0.5}, "Zr": {"effective_coordination_number": 5.02, "oxygen_bond_angstrom": 2.081, "share_of_its_oxygens_on_Si": 0.32, "share_of_its_oxygens_on_Hf": 0.56}}, "Si_O_Si_bridges": 41, "oxygens_on_one_Si": 13, "O_O_bonds": 0}, "structure_from_the_learned_potentials": {"cell_angstrom": [10.5, 10.5, 29.0], "elements": "Si O O O O O O O O O Si O Si O O Si Si Si O O O O Si O O O O O Si O O Si O O O Si Si O O O O O O O O Si O Si O O Si Si Si O Si Si Si Si O O Si O O Si O O O Si O O Si O O O Hf Hf Hf O O Hf Hf O O O O Hf O O O Hf O O Hf O O O Hf O O Hf Hf Hf O Hf O O O O Hf O Hf O O O Hf Hf O O O O Hf O Hf O Hf O O O O Hf O O O O O O O Hf O O O O Hf Hf O Zr O Zr O O Zr Zr O O O Sn Zr O O Sn Zr O O O O O O O", "tags": "101111111000101100001001001001001111110001001000101111111000110011000111211211111111222211121212121221211221222221112122212122121222112111211222111111111111111111111111", "positions_angstrom": [[5.046, 4.664, 12.128], [1.604, 3.578, 8.52], [8.874, 1.641, 9.58], [1.218, 5.048, 10.784], [3.91, 5.775, 12.616], [8.416, 9.593, 9.619], [6.188, 0.096, 12.671], [5.291, 4.948, 10.533], [5.327, 9.198, 10.644], [5.848, 6.997, 8.883], [1.526, 3.075, 6.987], [8.261, 9.441, 5.256], [0.758, 5.448, 12.307], [1.726, 1.472, 6.922], [1.597, 6.925, 12.373], [2.726, 10.083, 13.169], [8.939, 3.014, 5.902], [4.393, 4.19, 6.929], [9.164, 0.213, 7.379], [5.529, 4.785, 5.871], [4.53, 1.124, 10.248], [5.599, 0.946, 6.085], [9.341, 0.075, 5.761], [9.448, 0.695, 12.032], [7.541, 5.536, 7.44], [2.897, 3.779, 6.324], [2.937, 0.877, 12.21], [0.413, 10.182, 5.5], [8.28, 0.438, 8.699], [1.695, 9.384, 16.037], [4.138, 5.215, 8.162], [7.196, 8.347, 5.888], [2.824, 3.004, 10.628], [9.229, 8.24, 11.804], [0.621, 0.385, 9.928], [10.022, 1.332, 10.689], [1.29, 9.536, 9.354], [9.524, 2.172, 17.388], [1.435, 9.415, 7.74], [3.192, 10.084, 5.851], [8.231, 4.339, 5.199], [0.236, 2.766, 10.837], [5.116, 2.912, 7.625], [6.744, 0.899, 8.414], [8.463, 6.969, 9.583], [7.1, 5.345, 5.881], [7.702, 2.66, 6.926], [7.386, 6.855, 8.384], [2.805, 9.535, 9.949], [7.171, 6.848, 5.2], [1.429, 3.584, 10.137], [4.686, 6.013, 9.478], [3.789, 2.0, 11.403], [1.201, 9.615, 13.263], [4.32, 10.107, 9.703], [9.224, 8.287, 10.21], [5.554, 9.171, 12.275], [1.708, 10.411, 6.483], [7.702, 8.119, 7.418], [9.097, 1.572, 5.11], [8.374, 2.782, 16.387], [3.611, 8.679, 12.504], [4.488, 10.1, 8.08], [6.295, 1.896, 7.223], [0.3, 8.314, 9.742], [9.652, 5.626, 12.457], [5.653, 8.899, 5.906], [4.717, 10.113, 6.471], [10.487, 3.394, 6.413], [4.682, 3.06, 12.283], [3.176, 7.062, 11.932], [3.587, 6.906, 10.338], [4.779, 5.955, 23.889], [3.734, 5.961, 20.444], [7.143, 7.644, 19.427], [6.218, 9.458, 22.363], [3.648, 4.087, 19.908], [2.302, 5.455, 16.006], [1.227, 9.412, 20.337], [9.243, 1.394, 19.354], [3.731, 7.81, 19.807], [8.967, 3.375, 19.597], [8.13, 5.931, 18.444], [0.487, 5.989, 20.188], [2.338, 5.957, 23.838], [0.968, 2.458, 22.358], [10.03, 9.457, 23.889], [5.103, 0.708, 22.072], [5.386, 0.334, 17.58], [5.516, 0.645, 19.533], [5.929, 9.518, 15.535], [10.352, 7.708, 22.075], [7.486, 10.17, 16.72], [5.104, 7.706, 22.076], [6.521, 5.928, 20.336], [10.354, 4.208, 22.073], [0.702, 0.533, 16.688], [2.338, 2.458, 23.831], [6.346, 9.441, 20.308], [8.884, 4.206, 23.466], [6.221, 2.457, 22.368], [0.301, 4.292, 19.152], [10.03, 5.957, 23.889], [0.246, 7.896, 19.481], [9.449, 10.119, 16.505], [5.103, 4.206, 22.075], [2.379, 0.705, 21.876], [2.271, 7.652, 18.466], [0.969, 5.958, 22.363], [2.338, 9.461, 23.836], [3.631, 4.205, 23.464], [7.588, 2.46, 23.845], [7.631, 4.203, 21.882], [6.388, 2.458, 20.217], [7.095, 4.251, 19.34], [1.853, 7.382, 16.451], [7.631, 0.713, 21.882], [3.809, 2.002, 19.864], [7.63, 7.707, 21.881], [4.778, 9.456, 23.887], [3.632, 0.706, 23.461], [0.317, 0.422, 18.678], [6.218, 5.956, 22.365], [5.611, 5.781, 16.02], [3.632, 7.706, 23.465], [7.588, 9.461, 23.836], [7.651, 0.531, 18.608], [2.381, 4.209, 21.877], [10.389, 4.907, 17.275], [8.883, 7.707, 23.465], [10.032, 2.456, 23.886], [10.352, 0.707, 22.071], [1.192, 2.244, 15.717], [7.975, 6.475, 14.837], [4.779, 2.455, 23.89], [5.15, 4.31, 18.602], [3.82, 9.901, 19.87], [2.231, 0.69, 19.636], [7.588, 5.958, 23.838], [10.486, 7.592, 17.521], [2.19, 4.122, 18.652], [2.381, 7.707, 21.881], [0.968, 9.457, 22.361], [8.884, 0.707, 23.466], [9.044, 3.893, 15.332], [0.919, 4.16, 15.514], [0.117, 7.121, 15.053], [3.922, 9.92, 16.325], [8.941, 8.54, 19.558], [1.141, 4.452, 13.51], [8.998, 6.528, 16.671], [8.208, 4.724, 13.544], [7.701, 1.517, 15.528], [2.636, 0.581, 17.64], [5.985, 7.921, 13.142], [7.936, 0.896, 13.382], [10.059, 8.496, 13.601], [7.224, 3.501, 17.281], [5.277, 7.722, 18.667], [4.984, 3.946, 16.523], [6.078, 7.475, 15.258], [6.346, 5.01, 12.977], [3.86, 7.938, 15.996], [3.549, 0.003, 14.464], [0.838, 2.399, 20.2], [8.57, 9.667, 14.156], [7.965, 2.825, 13.051], [7.525, 8.063, 17.0]]}, "structure_after_r2SCAN": {"cell_angstrom": [10.5, 10.5, 29.0], "elements": "Si O O O O O O O O O Si O Si O O Si Si Si O O O O Si O O O O O Si O O Si O O O Si Si O O O O O O O O Si O Si O O Si Si Si O Si Si Si Si O O Si O O Si O O O Si O O Si O O O Hf Hf Hf O O Hf Hf O O O O Hf O O O Hf O O Hf O O O Hf O O Hf Hf Hf O Hf O O O O Hf O Hf O O O Hf Hf O O O O Hf O Hf O Hf O O O O Hf O O O O O O O Hf O O O O Hf Hf O Zr O Zr O O Zr Zr O O O Sn Zr O O Sn Zr O O O O O O O", "tags": "101111111000101100001001001001001111110001001000101111111000110011000111211211111111222211121212121221211221222221112122212122121222112111211222111111111111111111111111", "positions_angstrom": [[5.137, 4.676, 12.028], [1.604, 3.578, 8.52], [8.897, 1.645, 9.575], [1.29, 5.079, 10.636], [4.077, 5.838, 12.604], [8.448, 9.606, 9.655], [6.135, -0.016, 12.571], [5.303, 4.894, 10.436], [5.378, 9.16, 10.467], [5.848, 6.997, 8.883], [1.526, 3.075, 6.987], [8.261, 9.441, 5.256], [0.832, 5.435, 12.153], [1.726, 1.472, 6.922], [1.688, 6.904, 12.297], [3.004, 10.064, 13.189], [8.939, 3.014, 5.902], [4.393, 4.19, 6.929], [9.164, 0.213, 7.379], [5.529, 4.785, 5.871], [4.575, 1.119, 10.252], [5.599, 0.946, 6.085], [9.341, 0.075, 5.761], [9.554, 0.669, 11.998], [7.541, 5.536, 7.44], [2.897, 3.779, 6.324], [3.121, 0.915, 12.32], [0.413, 10.182, 5.5], [8.28, 0.438, 8.699], [2.321, 8.946, 15.876], [4.138, 5.215, 8.162], [7.196, 8.347, 5.888], [2.87, 2.978, 10.615], [9.399, 8.211, 11.808], [0.66, 0.387, 9.89], [10.078, 1.336, 10.636], [1.315, 9.522, 9.342], [10.107, 1.596, 16.833], [1.435, 9.415, 7.74], [3.192, 10.084, 5.851], [8.231, 4.339, 5.199], [0.289, 2.759, 10.831], [5.116, 2.912, 7.625], [6.744, 0.899, 8.414], [8.465, 6.973, 9.591], [7.1, 5.345, 5.881], [7.702, 2.66, 6.926], [7.386, 6.855, 8.384], [2.817, 9.548, 9.966], [7.171, 6.848, 5.2], [1.479, 3.574, 10.118], [4.703, 6.008, 9.432], [3.866, 2.018, 11.401], [1.487, 9.623, 13.355], [4.321, 10.118, 9.671], [9.265, 8.278, 10.216], [5.598, 9.06, 12.066], [1.708, 10.411, 6.483], [7.702, 8.119, 7.418], [9.097, 1.572, 5.11], [8.981, 2.321, 15.944], [3.759, 8.655, 12.385], [4.488, 10.1, 8.08], [6.295, 1.896, 7.223], [0.326, 8.299, 9.703], [9.718, 5.436, 12.311], [5.653, 8.899, 5.906], [4.717, 10.113, 6.471], [10.487, 3.394, 6.413], [4.741, 3.106, 12.272], [3.249, 7.051, 11.862], [3.604, 6.879, 10.286], [5.592, 5.532, 23.38], [4.481, 5.496, 19.868], [7.905, 7.34, 18.972], [7.031, 9.036, 21.854], [4.132, 3.613, 19.466], [2.718, 5.071, 15.428], [2.068, 8.988, 19.806], [9.61, 0.73, 19.02], [4.497, 7.344, 19.247], [9.778, 2.759, 19.151], [8.922, 5.418, 18.144], [1.241, 5.503, 19.7], [3.151, 5.534, 23.329], [1.781, 2.035, 21.848], [10.843, 9.034, 23.38], [5.916, 0.285, 21.562], [5.842, 0.491, 16.883], [6.192, 0.271, 18.922], [6.386, 8.58, 15.514], [11.165, 7.285, 21.566], [8.104, 9.567, 16.035], [5.918, 7.283, 21.567], [7.234, 5.565, 19.857], [11.167, 3.785, 21.564], [1.247, 0.198, 16.282], [3.151, 2.035, 23.322], [7.022, 9.066, 19.781], [9.697, 3.783, 22.957], [7.034, 2.034, 21.858], [1.017, 3.828, 18.644], [10.843, 5.534, 23.38], [0.959, 7.47, 19.129], [10.151, 9.569, 15.615], [5.917, 3.783, 21.566], [3.192, 0.282, 21.366], [2.991, 7.139, 17.984], [1.782, 5.535, 21.854], [3.151, 9.038, 23.327], [4.445, 3.782, 22.954], [8.402, 2.037, 23.336], [8.445, 3.78, 21.373], [7.296, 1.91, 19.702], [7.957, 3.839, 19.141], [2.291, 6.893, 16.064], [8.444, 0.29, 21.373], [4.613, 1.582, 19.355], [8.444, 7.284, 21.372], [5.592, 9.033, 23.378], [4.445, 0.282, 22.952], [0.832, 0.092, 18.321], [7.031, 5.533, 21.856], [6.01, 4.594, 15.261], [4.446, 7.283, 22.956], [8.401, 9.038, 23.327], [8.187, 0.033, 17.896], [3.195, 3.786, 21.368], [10.953, 4.393, 16.801], [9.696, 7.284, 22.956], [10.845, 2.033, 23.377], [11.165, 0.284, 21.562], [1.75, 1.784, 15.18], [8.027, 6.039, 14.792], [5.592, 2.032, 23.38], [5.896, 3.815, 18.365], [4.541, 9.495, 18.925], [2.887, 0.31, 19.154], [8.402, 5.535, 23.329], [11.096, 7.062, 17.241], [2.898, 3.778, 17.986], [3.194, 7.284, 21.372], [1.782, 9.034, 21.852], [9.697, 0.284, 22.957], [9.504, 3.486, 14.9], [1.39, 3.707, 15.051], [0.312, 6.891, 14.746], [4.418, 9.448, 16.155], [9.74, 8.35, 19.29], [1.355, 4.304, 13.154], [9.526, 6.125, 16.325], [8.312, 4.47, 13.359], [8.068, 1.188, 15.163], [3.133, 0.374, 17.164], [6.099, 7.766, 12.787], [7.922, 0.693, 13.115], [10.307, 8.503, 13.608], [7.924, 3.025, 16.994], [6.056, 7.263, 18.12], [5.935, 3.103, 16.542], [6.0, 6.743, 14.568], [6.502, 5.13, 12.743], [4.233, 7.342, 15.418], [4.05, -0.274, 14.388], [1.914, 2.135, 19.733], [8.444, 9.425, 13.926], [7.788, 2.642, 12.863], [8.501, 7.765, 16.959]]}, "run_times": ["melt and quench of 2 cells with the learned potential PET-MAD, 64 runs (168 atoms): 4,384 to 7,392 s each on 4 vCPUs (AMD EPYC).", "r²SCAN relaxation, 128 runs (168 atoms): 112 to 1,447 s each on 16 vCPUs (AMD EPYC, Intel Xeon).", "HSE06 single point, 4 runs (168 atoms): 461 to 690 s each on 16 vCPUs (AMD EPYC, Intel Xeon)."]}